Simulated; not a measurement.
{"formula": "CdSe", "space_group": "P6_3mc", "property": "relaxed structure and ground state", "method": {"name": "rev-vdW-DF2", "program": "VASP 6.6.1", "in_general": "The crystal is relaxed with density functional theory in VASP, a plane-wave PAW code, using rev-vdW-DF2, a nonlocal van der Waals functional, with spin. DFT starts from a learned potential's guess (PET-MAD or PET-OMat) where that lies near the starting structure, and from the starting structure too where the guess goes far. A few collinear magnetic orders are tried wherever a moment survives, and the relaxation keeps the starting symmetry unless such an order lowers it. All this is at 0 K, for perfectly ordered crystals, without zero-point energy, spin–orbit coupling or a Hubbard U. VASP gives the energies, forces and stresses, and our own optimiser moves the atoms and the cell, with the stress corrected for the finite cutoff."}, "structure": {"cell": {"a": 4.344, "c": 7.103}, "sites": [["Cd", "2b", "1/3", "2/3", 0], ["Se", "2b", "1/3", "2/3", 0.3751]], "relaxed_in": "rev-vdW-DF2", "starting_structure": "a measured one from the Crystallography Open Database", "before_relaxation": {"space_group": "P6_3mc", "cell": {"a": 4.299, "c": 7.01}, "sites": [["Cd", "2b", "1/3", "2/3", 0], ["Se", "2b", "1/3", "2/3", 0.3768]]}}, "values": {"volume_Å3_per_atom": 29.02, "density_g_per_cm3": 5.48, "formation_energy_eV_per_atom": -0.569, "band_gap_eV": 0.43, "least_direct_gap_eV": 0.43, "magnetic_order": "none"}, "measured": ["Measured at an unlisted temperature: a = 4.299 Å and c = 7.010 Å (Freeman et al., Acta Crystallographica A, 1977; COD 9016056). The relaxed volume is 3.5% larger. In the measured cell, the relaxed fractional coordinates put every atom within 0.01 Å of its measured place."], "notes_on_the_results": {"notes": ["Relaxed CdSe: space group P6_3mc, 4 atoms in the primitive cell, 29.02 Å³ per atom, 5.48 g/cm³", "Neighbours: Cd has 4 Se at 2.66 Å [CdSe₄ tetrahedron]. Se has 4 Cd at 2.66 Å.", "Formation energy: −0.569 eV per atom, from hcp Cd (space group P6_3/mmc) and trigonal Se (space group P3_121).", "Magnetism: no moments survive from a start with parallel spins.", "Band gap (rev-vdW-DF2): 0.43 eV, direct, at Γ."]}, "run_times": {"this_calculation": ["VASP, rev-vdW-DF2 single point, 3 runs (4 atoms): from 20 s (75 k-points, spin-polarised, light settings) to 32 s (288 k-points) on 16 vCPUs, summing to 77 s.", "The learned potential PET-OMat, finite-difference Hessian to precondition DFT's relaxation (4 atoms): 9 s on 4 vCPUs (AMD EPYC).", "VASP, rev-vdW-DF2 relaxation (4 atoms, 108 k-points, 3 steps): 61 s on 16 vCPUs (AMD EPYC).", "VASP, rev-vdW-DF2 single point with band energies (4 atoms, 245 k-points, bands at 98 k-points): 39 s on 16 vCPUs (AMD EPYC).", "Together these used 48 vCPU-minutes."]}}